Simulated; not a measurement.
{"material": "Pnma PtSi(100) on Cmcm ZrGe₂(010)", "family": "joints between two conductors", "design": {"substrate": "ZrGe2", "film": "PtSi", "fit": 1}, "method": "One abrupt interface between two stoichiometric slabs in vacuum, at 0 K, with the film strained to the substrate. Indices are on the axes of each space group's standard setting. Each crystal was relaxed beforehand in r²SCAN+rVV10 in VASP. The learned potential PET-MAD ranked its faces and endings, and with D3 chose the arrangement, and but for magnetic metals and some other magnets set the film's thinning and inner displacements and each slab's far face, which DFT holds as they are. r²SCAN+rVV10 in our DFT code (PAW, 480 eV, dipole correction) relaxed up to 6 Å on each side of the interface, and the same atoms of each slab alone, for up to three pairs of endings. The values are those of the pair with the highest work of separation less the cost of its two cuts, which is the potential's less what the bare slabs gain in DFT.", "check_against_measurements": {"summary": "The works were compared with published values for 30 pairs. The 6 pairs of solid elements, whose values rest on estimated surface energies, were 0.27 J/m² off (root mean square), but the 24 of a metal on a carbide, nitride or boride, mostly measured as liquid drops and then raised by 28% (the median by which the solid metals' calculated surface energies exceed their liquids' measured surface tensions), were 1.3 J/m² too high on average, and their differences hardly beat predicting none (1.15 against 1.26 J/m²). The work functions of 41 faces, nearly all of elements, were 0.31 eV off, and 0.11 eV too low on average. Works between other compounds, and the distance, are unchecked. About a fifth of the library was added after this comparison: most of its magnets, ordered alloys and semimetals, every crystal of over 24 atoms, and those with Pr, Nd or a noble gas.", "properties": {"work of separation": {"bar": "missed, with an error in a change of 1.18 J/m², against a bar of 0.45 and 1.44 for predicting no change", "least_change_taken_as_resolved": "1.45 J/m²"}, "contact potential": {"bar": "missed, with an error in a change of 0.41 eV, against a bar of 0.30 and 0.82 for predicting no change", "least_change_taken_as_resolved": "0.45 eV"}}}, "warnings": ["Nothing tests how far the two crystals would react in time, or whether this interface could be grown. Other faces, endings or oxygen contents can give very different values."], "substrate": {"formula": "ZrGe2", "space_group": "Cmcm", "lattice_lengths_A": [3.81, 15.131, 3.762], "face": "(010)", "cells_in_the_ending": 1, "outer_planes_before_relaxing": "Zr, Ge at 0.7 Å, Ge at 2.5 Å", "on_the_relaxed_bare_face": "each element's outermost atom lies at a depth of 0.0 Å for Ge and 0.1 Å for Zr", "bare_work_function_eV": 3.68}, "film": {"formula": "PtSi", "space_group": "Pnma", "lattice_lengths_A": [5.611, 3.606, 5.932], "face": "(100)", "cells_in_the_ending": 1, "outer_planes_before_relaxing": "Si, Pt₂ at 1.0 Å, Si at 2.0 Å, Si at 2.8 Å", "on_the_relaxed_bare_face": "each element's outermost atom lies at a depth of 0.0 Å for Si and 0.8 Å for Pt", "note": "The lattice lengths are the unstrained crystal's, and the bare levels the strained film's.", "bare_work_function_eV": 5.02}, "fit": "2 cells of PtSi(100) on 3 of ZrGe₂(010), with [010] along [001], in 43.0 Å² and 76 atoms; the film is strained by +4.3% and −3.6% in the plane and −0.1% along its normal", "values": {"work_of_separation_J_per_m2": 2.99, "shortest_distance_across_A": 2.56, "contact_potential_eV": 1.34}, "standard_errors": {}, "definitions": {"work_of_separation_J_per_m2": "The energy to part the interface into two relaxed slabs, with the film still strained.", "shortest_distance_across_A": "The shortest distance between an atom of the substrate and one of the film.", "contact_potential_eV": "The film's work function less the substrate's, on the bare faces that join."}, "search": ["the learned potential PET-MAD, with D3's dispersion, relaxed 30 placings of 3 pairs of endings, and has a work of separation of 2.83 J/m² for this one", "ZrGe₂ ends, before relaxing and in one cell of its face, in Zr, Ge at 0.7 Å, Ge at 2.5 Å", "PtSi ends, before relaxing and in one cell of its face, in Si, Pt₂ at 1.0 Å, Si at 2.0 Å, Si at 2.8 Å"], "other_endings": ["in the same DFT with ZrGe₂ ending in Ge, Zr at 0.7 Å, Ge₂ at 2.9 Å, which ranks 0.26 J/m² behind: contact potential +0.72 eV and work of separation 2.65 J/m², with a bare work function of 4.30 eV for ZrGe₂ and Pt–Ge nearest across (its joined cell's furthest atom, of Ge, moved 0.41 Å)", "in the same DFT with ZrGe₂ ending in Ge₂, Zr at 2.2 Å, Ge at 2.9 Å, which ranks 0.68 J/m² behind: contact potential −0.27 eV and work of separation 2.30 J/m², with a bare work function of 5.29 eV for ZrGe₂ and Si–Ge nearest across (its joined cell's furthest atom, of Si, moved 0.39 Å)"], "bonding": "shortest distance across 2.56 Å (Si–Ge, the film's atom first); contacts within 1.17 times their covalent radii and 0.7 Å of both atoms' shortest: Si–Ge 4.7 per nm² at 2.56–2.60 Å, Si–Zr 9.3 per nm² at 2.70–2.84 Å, Pt–Zr 16.3 per nm² at 2.82–3.31 Å, Pt–Ge 2.3 per nm² at 2.95 Å", "structure": {"cell_A": [[3.762, 0.0, 0.0], [0.0, 11.43, 0.0], [0.0, 0.0, 40.96]], "symbols": "Ge Ge Zr Ge Ge Zr Ge Ge Zr Ge Ge Zr Ge Ge Zr Ge Ge Zr Ge Ge Zr Ge Ge Zr Ge Ge Zr Ge Ge Zr Ge Ge Zr Ge Ge Zr Si Pt Pt Si Si Pt Pt Si Si Pt Pt Si Si Pt Pt Si Si Pt Pt Si Si Pt Pt Si Si Pt Pt Si Si Pt Pt Si Si Pt Pt Si Si Pt Pt Si", "substrate_atoms": 36, "positions_from_the_learned_potential_A": [[0.94, 1.9, 6.81], [2.82, 0.0, 6.84], [2.82, 1.9, 9.12], [0.94, 11.42, 9.61], [2.82, 0.0, 11.47], [0.94, 1.9, 12.19], [0.94, 3.81, 14.37], [2.82, 1.9, 14.38], [2.82, 11.43, 16.58], [0.94, 1.91, 17.34], [2.82, 1.96, 19.05], [0.94, 3.83, 19.89], [0.94, 5.71, 6.81], [2.82, 3.81, 6.84], [2.82, 5.71, 9.12], [0.94, 3.8, 9.61], [2.82, 3.81, 11.47], [0.94, 5.72, 12.19], [0.94, 7.62, 14.37], [2.82, 5.72, 14.38], [2.82, 3.8, 16.52], [0.94, 5.7, 17.21], [2.82, 5.66, 18.97], [0.94, 7.62, 19.5], [0.94, 9.52, 6.81], [2.82, 7.62, 6.84], [2.82, 9.52, 9.12], [0.94, 7.61, 9.61], [2.82, 7.62, 11.47], [0.94, 9.52, 12.19], [0.94, 11.43, 14.37], [2.82, 9.52, 14.38], [2.82, 7.63, 16.54], [0.94, 9.54, 17.34], [2.82, 9.54, 19.23], [0.94, 11.41, 19.74], [0.93, 11.08, 34.15], [2.81, 9.87, 33.39], [0.92, 7.62, 33.29], [2.81, 6.44, 32.51], [0.95, 9.34, 31.58], [2.84, 10.63, 30.58], [0.97, 7.08, 30.48], [2.84, 8.34, 29.64], [0.94, 11.15, 28.72], [2.82, 9.88, 27.8], [0.94, 7.72, 27.72], [2.82, 6.45, 26.8], [0.92, 9.31, 25.92], [2.79, 10.54, 24.97], [0.93, 7.03, 24.98], [2.82, 8.31, 23.93], [0.95, 11.12, 23.11], [2.83, 10.01, 22.03], [0.94, 7.72, 22.28], [2.82, 6.48, 21.34], [0.93, 5.37, 34.15], [2.81, 4.16, 33.39], [0.92, 1.91, 33.29], [2.81, 0.72, 32.51], [0.95, 3.62, 31.58], [2.84, 4.91, 30.58], [0.97, 1.37, 30.48], [2.84, 2.62, 29.64], [0.94, 5.44, 28.72], [2.82, 4.17, 27.8], [0.94, 2.0, 27.72], [2.82, 0.73, 26.8], [0.93, 3.59, 25.94], [2.8, 4.81, 25.03], [0.92, 1.29, 24.95], [2.81, 2.57, 24.03], [0.95, 5.43, 23.13], [2.83, 4.24, 22.23], [0.95, 2.09, 22.23], [2.83, 0.96, 21.44]], "relaxed_positions_A": [[0.94, 1.9, 6.81], [2.82, 0.0, 6.84], [2.82, 1.9, 9.12], [0.94, 11.42, 9.61], [2.82, 0.0, 11.47], [0.94, 1.9, 12.19], [0.94, 3.81, 14.37], [2.82, 1.9, 14.38], [2.82, 11.43, 16.59], [0.94, 1.91, 17.34], [2.82, 1.98, 19.09], [0.94, 3.83, 19.93], [0.94, 5.71, 6.81], [2.82, 3.81, 6.84], [2.82, 5.71, 9.12], [0.94, 3.8, 9.61], [2.82, 3.81, 11.47], [0.94, 5.72, 12.19], [0.94, 7.62, 14.37], [2.82, 5.72, 14.38], [2.82, 3.79, 16.52], [0.94, 5.68, 17.17], [2.82, 5.65, 18.98], [0.94, 7.59, 19.53], [0.94, 9.52, 6.81], [2.82, 7.62, 6.84], [2.82, 9.52, 9.12], [0.94, 7.61, 9.61], [2.82, 7.62, 11.47], [0.94, 9.52, 12.19], [0.94, 11.43, 14.37], [2.82, 9.52, 14.38], [2.82, 7.6, 16.58], [0.94, 9.54, 17.36], [2.82, 9.52, 19.26], [0.94, 11.44, 19.81], [0.92, 11.11, 34.2], [2.8, 9.9, 33.45], [0.92, 7.65, 33.35], [2.8, 6.46, 32.56], [0.94, 9.37, 31.64], [2.83, 10.65, 30.64], [0.96, 7.11, 30.53], [2.84, 8.36, 29.7], [0.94, 11.18, 28.78], [2.82, 9.91, 27.86], [0.93, 7.74, 27.77], [2.81, 6.47, 26.86], [0.92, 9.32, 25.97], [2.79, 10.54, 25.06], [0.92, 7.04, 25.05], [2.82, 8.32, 23.96], [0.95, 11.15, 23.17], [2.84, 10.07, 22.15], [0.95, 7.76, 22.34], [2.83, 6.55, 21.38], [0.92, 5.39, 34.2], [2.8, 4.18, 33.45], [0.92, 1.93, 33.35], [2.8, 0.75, 32.56], [0.94, 3.65, 31.64], [2.83, 4.94, 30.64], [0.96, 1.39, 30.53], [2.84, 2.65, 29.7], [0.94, 5.46, 28.78], [2.82, 4.2, 27.86], [0.93, 2.03, 27.77], [2.81, 0.76, 26.86], [0.92, 3.61, 26.0], [2.8, 4.83, 25.1], [0.92, 1.31, 25.02], [2.81, 2.6, 24.07], [0.95, 5.47, 23.17], [2.83, 4.29, 22.3], [0.95, 2.12, 22.28], [2.83, 0.98, 21.5]], "largest_force_eV_per_A": 0.058}, "run_times": ["structure search with the learned potential PET-MAD and D3 (76 atoms): 192 s on 16 vCPUs (AMD EPYC).", "r²SCAN+rVV10 relaxation of a slab in our DFT code, 7 runs (36 to 76 atoms): 33 to 436 s each on 16 vCPUs (AMD EPYC, Intel Xeon).", "r²SCAN+rVV10 single point of a slab in our DFT code, 7 runs (36 to 76 atoms): 26 to 365 s each on 16 vCPUs (AMD EPYC, Intel Xeon)."]}